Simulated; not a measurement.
{"formula": "C20H23N3O7", "space_group": "P1", "property": "spin–orbit splittings at the band edges", "method": {"name": "r²SCAN with spin–orbit coupling", "program": "dft", "known_error": "In our tests on 11 semiconductors with no atom heavier than tellurium, r²SCAN's split-off energies were typically 5% under the measured ones (in Carrier and Wei, arXiv:cond-mat/0403409), while its gaps are usually too narrow, and its spin splittings have had only one test against measurement (Sakano et al., arXiv:1205.3005)."}, "notes": ["The bands, and so the gap, were made self-consistent with spin–orbit coupling, with no atom moved.", "Coordinates of k are in the reciprocal axes of the conventional cell.", "The remaining notes are on the crystal's structure and ground state.", "In a crystal of molecules, the gap in r²SCAN+rVV10 was typically 35 to 45% narrower than by G₀W₀ in our tests."], "structure": {"cell": {"a": 6.68, "b": 7.647, "c": 9.559, "alpha": 85.49, "beta": 82.17, "gamma": 72.52}, "sites": [["C", "1a", 0, 0, 0], ["C", "1a", 0.0061, 0.0704, 0.1441], ["C", "1a", 0.1441, 0.0821, 0.6253], ["C", "1a", 0.1744, 0.0434, 0.8929], ["C", "1a", 0.1826, 0.9785, 0.7486], ["C", "1a", 0.2373, 0.7911, 0.5627], ["C", "1a", 0.2409, 0.7911, 0.7109], ["C", "1a", 0.2913, 0.6294, 0.4905], ["C", "1a", 0.297, 0.624, 0.7878], ["C", "1a", 0.3202, 0.4106, 0.1238], ["C", "1a", 0.3473, 0.4657, 0.5696], ["C", "1a", 0.3496, 0.4626, 0.7164], ["C", "1a", 0.3952, 0.2672, 0.2389], ["C", "1a", 0.7065, 0.9714, 0.5889], ["C", "1a", 0.7238, 0.8742, 0.4685], ["C", "1a", 0.7607, 0.7106, 0.7307], ["C", "1a", 0.7681, 0.6844, 0.4831], ["C", "1a", 0.7691, 0.6191, 0.8739], ["C", "1a", 0.7872, 0.6012, 0.6168], ["C", "1a", 0.7925, 0.5728, 0.3572], ["H", "1a", 0.0211, 0.8529, 0.0102], ["H", "1a", 0.0976, 0.2292, 0.6082], ["H", "1a", 0.148, 0.1918, 0.8884], ["H", "1a", 0.1531, 0.0078, 0.4111], ["H", "1a", 0.2472, 0.5462, 0.1676], ["H", "1a", 0.2033, 0.378, 0.069], ["H", "1a", 0.2905, 0.6326, 0.377], ["H", "1a", 0.2633, 0.2604, 0.3185], ["H", "1a", 0.3017, 0.6209, 0.9008], ["H", "1a", 0.3249, 0.9786, 0.9353], ["H", "1a", 0.3901, 0.3372, 0.5169], ["H", "1a", 0.3943, 0.3313, 0.7742], ["H", "1a", 0.386, 0.0269, 0.187], ["H", "1a", 0.4552, 0.4191, 0.0478], ["H", "1a", 0.5134, 0.3019, 0.2906], ["H", "1a", 0.68, 0.119, 0.5808], ["H", "1a", 0.6709, 0.0844, 0.0334], ["H", "1a", 0.703, 0.9435, 0.3658], ["H", "1a", 0.7336, 0.6677, 0.0718], ["H", "1a", 0.7773, 0.2248, 0.9252], ["H", "1a", 0.7688, 0.023, 0.865], ["H", "1a", 0.8157, 0.4551, 0.634], ["H", "1a", 0.8731, 0.3199, 0.2913], ["O", "1a", 0.1468, 0.9763, 0.2164], ["O", "1a", 0.495, 0.0893, 0.1833], ["O", "1a", 0.7196, 0.734, 0.978], ["O", "1a", 0.7488, 0.6477, 0.2424], ["O", "1a", 0.8149, 0.4528, 0.8913], ["O", "1a", 0.8625, 0.3961, 0.3825], ["O", "1a", 0.8725, 0.2219, 0.1746], ["N", "1a", 0.1783, 0.9701, 0.5137], ["N", "1a", 0.7237, 0.8932, 0.718], ["N", "1a", 0.7898, 0.0892, 0.951]], "relaxed_in": "r²SCAN+rVV10", "starting_structure": "a measured one from the Crystallography Open Database"}, "values": {"r²SCAN_gap_without_the_coupling_eV": 2.17, "r²SCAN_gap_with_the_coupling_eV": 2.17, "valence_top_at": "zone-boundary point k = (0.5, 0, 0.5)", "conduction_bottom_at": "zone-boundary point k = (0.5, 0.5, 0.5)", "valence_spin_splitting_meV": 0, "valence_spin_splitting_coefficient_α_eV_Å": "under 0.05", "conduction_spin_splitting_meV": 0, "conduction_spin_splitting_coefficient_α_eV_Å": "under 0.05"}, "ground_state": {"method": "r²SCAN+rVV10", "program": "dft", "energy_above_hull_meV_per_atom": 160, "magnetic_order": "none"}, "notes_on_the_results": {"notes": ["Without the coupling, neither edge is a threefold level that lies clear of the other bands, so no split-off energy is given.", "Spins at the valence edge: the band's two branches lie within 1 meV of each other. Near the zone-boundary point k = (0.5, 0, 0.5) they have no splitting that is linear in k, or one with a coefficient under 0.05 eV Å.", "Spins at the conduction edge: the band's two branches lie within 1 meV of each other. Near the zone-boundary point k = (0.5, 0.5, 0.5) they have no splitting that is linear in k, or one with a coefficient under 0.05 eV Å.", "The remaining notes are on the crystal's structure and ground state.", "Its volume ends 6% smaller than in the measured structure from which it began. The calculation leaves out thermal and zero-point expansion."]}, "run_times": {"this_property": ["r²SCAN single point, 2 runs (53 atoms): 13 s (24 k-points) and 34 s (90 k-points) on 16 vCPUs (Intel Xeon).", "r²SCAN single point with band energies, 2 runs (53 atoms, 24 k-points): 34 s (bands at 45 k-points) and 45 s (bands at 107 k-points) on 16 vCPUs (Intel Xeon).", "r²SCAN+SOC single point with band energies (53 atoms, 24 k-points, with a search for the band edges over many further k-points): 2.9 min on 16 vCPUs (Intel Xeon).", "Together these used 79 vCPU-minutes."]}}